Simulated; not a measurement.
{"formula": "Y2PdSn4", "space_group": "Amm2", "property": "electric field gradients and quadrupole couplings", "method": {"name": "r²SCAN", "program": "our DFT code", "known_error": "In our tests on 74 crystals, 83 quadrupole couplings of various elements lay typically 10% from the measured ones, and within 25% four times in five, though small ones can be far off."}, "notes": ["The gradients are for atoms at rest. Vzz is the tensor's principal value of largest size. A coupling is the size of eQVzz/h, for the isotope's tabulated quadrupole moment Q (Stone, IAEA, INDC(NDS)-0833, 2021). A site's number counts its element's sites in the structure's order.", "Spin–orbit coupling is left out, which can move the gradients at and beside Sn. In our tests it moved some heavy elements' by next to nothing, and Bi's in Bi₂Se₃ by over half.", "The gradient at Pd is what is left of large parts that cancel. In our repeats of gradients over 0.3 × 10²¹ V/m² that passed our other checks, our DFT code's and VASP's sizes differed by over a quarter at 3 of 36 sites of Pd and 12 of 55 of Pt."], "caution": "Some of these results are doubtful; see the notes after them.", "structure": {"cell": {"a": 4.365, "b": 4.339, "c": 18.478}, "sites": [["Y", "2a", 0, 0, 0], ["Y", "2b", 0.5, 0, 0.2144], ["Pd", "2a", 0, 0, 0.7837], ["Sn", "2a", 0, 0, 0.3701], ["Sn", "2a", 0, 0, 0.6452], ["Sn", "2b", 0.5, 0, 0.545], ["Sn", "2b", 0.5, 0, 0.868]], "relaxed_in": "r²SCAN", "starting_structure": "a guess, made by putting other elements into another crystal's structure, and relaxing or resizing it with learned potentials"}, "values": {"sites": {"Y1": {"Vzz_1e21_V_per_m2": 2.14, "asymmetry": 0.82}, "Y2": {"Vzz_1e21_V_per_m2": 2.98, "asymmetry": 0.37}, "Pd": {"Vzz_1e21_V_per_m2": -0.79, "asymmetry": 0.96, "Vzz_axis": "along c (towards a neighbouring Sn)", "isotope": "105Pd", "quadrupole_coupling_size_MHz": 12.6, "highest_NQR_line_MHz": 3.37}, "Sn1": {"Vzz_1e21_V_per_m2": -17.8, "asymmetry": 0.95}, "Sn2": {"Vzz_1e21_V_per_m2": 4.04, "asymmetry": 0.96}, "Sn3": {"Vzz_1e21_V_per_m2": -15.4, "asymmetry": 0.91}, "Sn4": {"Vzz_1e21_V_per_m2": 17.5, "asymmetry": 0.98}}}, "ground_state": {"method": "r²SCAN", "program": "our DFT code", "energy_above_hull_meV_per_atom": 54, "magnetic_order": "none"}, "notes_on_the_results": {"notes": ["At Pd, a coarser mesh of k-points changes the gradient by 9%.", "By Löwdin's projections, Pd's d orbitals hold 9.36 electrons, and dxy + dx²−y² − (dxz + dyz)/2 − dz² is −0.03, with z along the axis of Vzz. These counts move charge from anions to cations, so they compare only between sites with like neighbours, and to about 0.03 electron. A positive imbalance makes Vzz more positive, but uneven p orbitals, which aren't counted, often outweigh it.", "At Y1, Y2, Sn1, Sn2, Sn3 and Sn4, a coarser mesh of k-points may change the gradient by up to a quarter, or by 0.04 × 10²¹ V/m² where it is small.", "Where the asymmetry is near 1, Vzz's sign and axis say little."]}, "run_times": {"this_property": ["Our DFT code, r²SCAN single point with electric field gradients, 2 runs (7 atoms): 8 s (1,200 k-points) and 14 s (2,560 k-points) on 16 vCPUs (AMD EPYC).", "Our DFT code, r²SCAN single point (7 atoms, 540 k-points): 40 s on 4 vCPUs (AMD EPYC).", "Together these used 8.5 vCPU-minutes."]}}